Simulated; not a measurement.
{"formula": "Pm6WO12", "space_group": "R-3", "property": "relaxed structure and formation energy", "method": {"name": "r²SCAN", "program": "our DFT code", "known_error": "On compounds of trivalent lanthanides with 4f in the core in our tests, it missed measured volumes by 1.5% and five formation enthalpies by 0.1 eV per atom on average. Its competing phases and elements may have used any of our builds. Put on one zero, their energies agreed within 0.13 meV per atom in nine of ten, but about one magnetic run in fifty ended in another state."}, "notes": ["A learned potential took the relaxation's first steps, and DFT finished it. No distortion of lower symmetry was looked for, except any that an order of spins or orbitals brings, so the crystal may be unstable against one.", "The values with spin–orbit coupling rest on a further run, with no atom moved. All the others leave it out. In our tests on six compounds, our DFT code and VASP differed by 0.01 eV per atom on average in the coupling's effect on the formation energy.", "The hull is built from a list of measured and predicted phases of these elements, in the same method. Most of those were relaxed by a learned potential and then loosely by DFT, which in a few left the potential's cell as it was.", "The density takes Pm's mass number as 145.", "A label such as O1 counts that element's sites, in the structure's order.", "The formation energy is relative to double hcp Pm, bcc W and O₂ molecules.", "Our list of phases has no other structure of this formula, so none was compared.", "Pm is calculated as trivalent, with its 4f electrons held in the core, so their moment and levels are left out. Its PAW file is pslibrary's, regenerated with an added f projector that was set by agreement with VASP.", "Holding 4f in the core leaves false steps in formation energy from one lanthanide to the next. In our tests against measurement, and relative to La₂O₃, the sesquioxides in plain r²SCAN are bound too weakly by 0.4 eV for each Pr, 0.25 for Nd and 0.1 for Sm, and too strongly by up to 0.1 for Tb to Er and 0.2 for Tm. Gd's and Lu's, with 4f in the valence, are 0.15 and 0.2 too weak on that scale. The steps are smaller in alloys. The energy above the hull mostly cancels these steps. A frozen 4f shell overstates the lanthanides' contraction. In our r²SCAN tests against measured cells, insulators' volumes were typically 2% too large with Pr or Nd and 1 to 2% too small with Dy to Tm, against 0.5% too large with Y, La or Lu.", "Promethium has no stable isotope, so this crystal is radioactive.", "The gap in r²SCAN is usually too narrow, but the 4f levels that are left out, above all Pr's and Tb's, can really lie inside a wide gap, and make the real one narrower still.", "With spin–orbit coupling a gap in r²SCAN is usually too narrow, so it needn't be nearer the real one than the gap without.", "Its values with spin–orbit coupling are our DFT code's without it, plus the changes that VASP finds in r²SCAN, since our DFT code can't add it with our PAW files that hold 4f electrons in the core."], "values": {"formation_energy_eV_per_atom": -3.487, "energy_above_hull_meV_per_atom": 0, "band_gap_eV": 3.36, "gap_is_direct": false, "least_direct_gap_eV": 3.41, "density_g_per_cm3": 7.34, "volume_Å3_per_atom": 14.84, "magnetic_order_without_4f_moments": "none", "formation_energy_with_spin_orbit_eV_per_atom": -3.473, "band_gap_with_spin_orbit_eV": 3.24, "least_direct_gap_with_spin_orbit_eV": 3.28, "dimensions_of_bonding": 3, "is_polar": false, "nearest_neighbours_Å": {"W–O": 1.95, "Pm–O": 2.27}, "neighbours": {"Pm": "7 O at 2.27 to 2.72 Å", "W": "6 O at 1.95 Å [WO₆ octahedron, angles 86 to 94°]", "O1": "4 Pm at 2.27 to 2.35 Å", "O2": "1 W at 1.95 Å and 3 Pm (1 at 2.49, 1 at 2.52 and 1 at 2.72 Å)"}, "shortest_distances_of_other_pairs_Å": {"Pm–W": 3.67, "Pm–Pm": 3.68}, "lowest_mixture_of_other_formulas": [{"formula": "Pm2O3", "space_group": "Ia-3", "share_of_atoms": 0.526, "formation_energy_eV_per_atom": -3.675, "structure_is_from": "the Materials Project"}, {"formula": "Pm2WO6", "space_group": "P2_12_12_1", "share_of_atoms": 0.474, "formation_energy_eV_per_atom": -3.246, "structure_is_by_analogy": true}], "energy_above_that_mixture_meV_per_atom": -15}, "structure": {"cell": {"a": 10.062, "c": 9.645}, "sites": [["Pm", "18f", 0.0457, 0.2568, 0.6449], ["W", "3a", 0, 0, 0], ["O", "18f", 0.0361, 0.2254, 0.4026], ["O", "18f", 0.0395, 0.1788, 0.8911]], "relaxed_in": "r²SCAN", "before_relaxation": {"source": "a calculated one from the Alexandria database", "space_group": "R-3", "cell": {"a": 10.131, "c": 9.703}, "sites": [["Pm", "18f", 0.0442, 0.2556, 0.6443], ["W", "3a", 0, 0, 0], ["O", "18f", 0.0352, 0.2249, 0.4022], ["O", "18f", 0.0379, 0.1802, 0.8901]]}}, "notes_on_the_results": {"notes": ["Through its 7 O, Pm shares edges with 8 Pm and 1 W, and corners with 2 Pm and 1 W. Through its 6 O, W shares edges with 6 Pm, and corners with 6 Pm.", "The relaxed crystal is itself among the listed phases, one built by analogy with a form of Gd₆WO₁₂.", "No moments survive from a start with parallel spins.", "The band gap is indirect, from a point near k = (0.5, −0.42, 0.12) to a point near k = (0, 0, 1.03). The least direct gap lies at a point near k = (0.52, 0.28, 0.01). Here k is in the reciprocal axes of the conventional cell.", "In VASP's r²SCAN, the gap with spin–orbit coupling is 3.26 eV, against 3.38 eV without it. Its band edges weren't searched for again with spin–orbit coupling, so its gap with that may be too wide."]}, "run_times": {"relaxation_and_ground_state": ["The learned potential PET-OMat, first guess at the structure, which DFT may not use (19 atoms): 14 s on 4 vCPUs (Intel Xeon).", "Our DFT code, r²SCAN single point (19 atoms, 54 k-points, spin-polarised): 27 s on 4 vCPUs (Intel Xeon).", "Our DFT code, r²SCAN single point (19 atoms, 160 k-points): 20 s on 16 vCPUs (Intel Xeon).", "Our DFT code, r²SCAN relaxation (19 atoms, 54 k-points, 6 steps): 15 s on 16 vCPUs (Intel Xeon).", "Our DFT code, r²SCAN single point with band energies, 2 runs (19 atoms, 54 k-points): 8 s (bands at 47 k-points) and 13 s (bands at 45 k-points) on 16 vCPUs (Intel Xeon).", "Our DFT code, r²SCAN single point with band energies (19 atoms, 54 k-points, bands at 15 k-points): 19 s on 4 vCPUs (Intel Xeon)."]}}